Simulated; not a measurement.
{"formula": "Sr2NiAsN", "space_group": "P4/mmm", "property": "relaxed structure and formation energy", "method": {"name": "r²SCAN", "program": "dft", "known_error": "On compounds other than oxides and halides in our tests, it missed measured formation enthalpies by 0.06 eV per atom and volumes by 1.6% on average. Its competing phases and elements may have used any of our builds. Put on one zero, their energies agreed within 0.13 meV per atom in nine of ten, but about one magnetic run in fifty ended in another state."}, "notes": ["A learned potential took the relaxation's first steps, and DFT finished it. No distortion of lower symmetry was looked for, except any that an order of spins or orbitals brings, so the crystal may be unstable against one.", "The hull is built from a list of measured and predicted phases of these elements, in the same method. Most of those were relaxed by a learned potential and then loosely by DFT, which in a few left the potential's cell as it was.", "In our tests the cohesive energies of 22 transition metals missed by 0.4 eV per atom on average, and a compound carries its elements' errors in proportion.", "The states at the Fermi level are averaged over about 0.1 eV.", "Our list of phases has no other structure of this formula, so none was compared."], "structure": {"cell": {"a": 5.475, "c": 3.505}, "sites": [["Sr", "2e", 0, 0.5, 0.5], ["Ni", "1a", 0, 0, 0], ["As", "1c", 0.5, 0.5, 0], ["N", "1b", 0, 0, 0.5]], "relaxed_in": "r²SCAN", "before_relaxation": {"source": "a calculated one from the Alexandria database", "space_group": "P4/mmm", "cell": {"a": 5.513, "c": 3.53}, "sites": [["Sr", "2e", 0, 0.5, 0.5], ["Ni", "1a", 0, 0, 0], ["As", "1c", 0.5, 0.5, 0], ["N", "1b", 0, 0, 0.5]]}}, "values": {"formation_energy_eV_per_atom": -0.855, "energy_above_hull_meV_per_atom": 52, "cohesive_energy_eV_per_atom": 4.04, "band_gap_eV": 0.0, "states_at_fermi_level_per_eV_per_atom": 0.34, "unenhanced_sommerfeld_coefficient_mJ_per_K2_per_mol_of_atoms": 0.79, "density_g_per_cm3": 5.1, "volume_Å3_per_atom": 21.01, "magnetic_order": "none", "dimensions_of_bonding": 3, "is_polar": false, "nearest_neighbours_Å": {"Ni–N": 1.75, "Sr–N": 2.74, "Sr–As": 3.25}, "neighbours": {"Sr": "2 N at 2.74 Å (180° apart), 4 Ni at 3.25 Å and 4 As at 3.25 Å", "Ni": "2 N at 1.75 Å (180° apart)", "As": "8 Sr at 3.25 Å", "N": "2 Ni at 1.75 Å (180° apart) and 4 Sr at 2.74 Å"}, "shortest_distances_of_other_pairs_Å": {"Sr–Sr": 3.5, "Ni–Ni": 3.5}, "lowest_mixture_of_other_formulas": [{"formula": "SrNiN", "space_group": "Pnma", "share_of_atoms": 0.457, "formation_energy_eV_per_atom": -0.643, "structure_is_from": "the Materials Project"}, {"formula": "Sr5As4", "space_group": "Cmce", "share_of_atoms": 0.386, "formation_energy_eV_per_atom": -1.346, "structure_is_by_analogy": true}, {"formula": "SrNi5As3", "space_group": "Cmcm", "share_of_atoms": 0.086, "formation_energy_eV_per_atom": -0.551, "structure_is_from": "the Materials Project"}, {"formula": "SrN2", "space_group": "I4/mmm", "share_of_atoms": 0.071, "formation_energy_eV_per_atom": -0.654, "structure_is_from": "the Materials Project"}], "energy_above_that_mixture_meV_per_atom": 52}, "notes_on_the_results": {"notes": ["Through its 4 As and 2 N, Sr shares faces with 4 Sr, edges with 4 Sr, and corners with 14 Sr (Sr–As/N–Sr 107 to 180°). That count leaves out Ni.", "The formation energy is relative to fcc Sr (ferromagnetic in r²SCAN, unlike the real metal; the moments lower that metal by about 8 meV per Sr atom), ferromagnetic fcc Ni, black As (not its usual form) and N₂ molecules.", "No lower state came from starting with parallel or opposed spins."]}, "run_times": {"relaxation_and_ground_state": ["The learned potential PET-OMat, first guess at the structure, which DFT may not use (5 atoms): 10 s on 4 vCPUs (AMD EPYC).", "r²SCAN single point, 12 runs: from 5 s (5 atoms, 300 k-points, light settings) to 22 s (10 atoms, 160 k-points, spin-polarised, light settings) on 4 vCPUs (AMD EPYC), summing to 2.1 min.", "r²SCAN relaxation, 2 runs (5 atoms): 15 s (350 k-points, 5 steps) and 17 s (882 k-points, 4 steps) on 4 vCPUs (AMD EPYC).", "r²SCAN single point with band energies (5 atoms, 400 k-points, bands at 213 k-points): 16 s on 4 vCPUs (AMD EPYC).", "Together these used 12 vCPU-minutes."]}}